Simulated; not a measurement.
{"reaction": "InBr3(AsH3) → InBr3 + AsH3", "what": "Loss of AsH3 from (arsine)tribromoindium as a neutral molecule, in the gas", "ligands": {"AsH3": "arsine"}, "about": "Each species is calculated as one uncharged molecule in vacuum, in its lowest form found, whatever its form in a real solid, liquid or vapour. Molecules are chosen to fill series, and some have never been made.", "series": ["Loss of AsH3 from MBr3(AsH3) as a neutral molecule, in the gas", "Loss of L from InBr3L as a neutral molecule, in the gas", "Loss of AsH3 from In(AsH3)Z3 as a neutral molecule, in the gas"], "method": {"program": "The DFT code, in Gaussian basis sets, with all electrons and scalar relativity (X2C).", "structures": "Shapes, conformers and spins were searched with the learned potential OrbMol-v2. The lowest few of each spin were then relaxed in PBE0-D3(BJ), which also gave the harmonic vibrations. That used x2c-TZVPPall on C and H, and the energies' basis on other atoms.", "energies": "Single points on those structures, each with a search for lower electronic states, in x2c-TZVPPall (quadruple zeta from K on) with added diffuse functions, and with no counterpoise correction. Open shells are unrestricted, and so is a singlet where that lowers it. Each species has the spin that is lowest in ωB97M-V, which is the main method. ωB97M(2) is a double hybrid.", "CCSD(T)": "On restricted Hartree–Fock orbitals, in x2c-TZVPPall, plus MP2's change on going to x2c-QZVPPall with added diffuse functions. Hf to Hg instead have cc-pwCVTZ-PP and cc-pwCVQZ-PP, with core potentials. The valence is correlated, with any shells just under it, and the rest is frozen. It isn't extrapolated to a complete basis.", "thermal_terms": "An ideal gas at 1 bar, of rigid rotors with PBE0-D3(BJ)'s unscaled harmonic vibrations. The entropy of modes under about 100 cm⁻¹ is damped by Grimme's formula. Only one conformer counts, so entropies and free energies of floppy molecules are rough. All the methods share these terms, and the spin–orbit shift.", "charges_and_bond_orders": "Intrinsic charges and spin populations come from the DFT code's own form of intrinsic atomic orbitals, and bond orders are Wiberg–Mayer indices in similar orbitals.", "spin_orbit_coupling": "Its shift is that of self-consistent two-component PBE0, in a triple-zeta basis with spin–orbit core potentials on heavy atoms. A light degenerate radical has its first-order lowering instead, and a free F, Cl or Br atom has its hydride's shift plus that lowering (an atom's from the DFT code's built-in PBE atom)."}, "check_against_measurements": "On 25 measured binding enthalpies of neutral ligands (mostly CO on transition metals, and amines and ethers on group 13), ωB97M-V is off by a mean of 13 kJ/mol (12%), and misses the marks that were set beforehand. Its changes between like molecules are 52% off, and 23 of the 27 clear ones have the right sign. The other methods' mean errors are PBE0-D3(BJ) 14% (a miss), r²SCAN-D4 17% (a miss), ωB97M(2) 27% (a miss), CCSD(T) 9.9% on 18. CCSD(T)'s leaves out 2 cases with a free Cu atom or opposed spins, withheld by a rule made after this check showed that such values can be far off.", "check_of_the_search": "Of 139 random reactions that were searched again, with 2.5 times the effort and other random starts, 0 of 263 species and 2 of 32 saddles came out over 4 kJ/mol lower. The largest fall in a barrier was 41 kJ/mol (13%). The reaction enthalpies moved by a mean of 0.1 kJ/mol (0.04%). That leaves out 1 whose repeat hadn't ended.", "products_less_reactants": {"enthalpy_at_298_K_kJ_per_mol": {"ωB97M-V": 48.7, "PBE0-D3(BJ)": 53.3, "r²SCAN-D4": 49.1, "ωB97M(2)": 52.7, "CCSD(T)": 49.5}, "agreement": "The 5 values agree on its sign. They span 5 kJ/mol, or 9% of ωB97M-V's.", "its_parts_kJ_per_mol": {"ωB97M-V electronic energy": 55.9, "spin–orbit shift": -0.4, "PBE0-D3(BJ) zero-point energy": -5.8, "heating to 298 K": -1.0}, "PBE0-D3(BJ)_entropy_at_298_K_J_per_mol_K": 134, "ωB97M-V_Gibbs_energy_at_1_bar_kJ_per_mol": {"298 K": 9, "500 K": -21, "700 K": -50}, "D3(BJ)_dispersion's_part_of_PBE0's_value_kJ_per_mol": 12.6}, "the_broken_bond_in_PBE0-D3(BJ)": {"ligand": "AsH3", "distances_Å": {"In–As": 2.81}, "bond_order": 0.47, "relaxed_force_constant_N_per_m": 45, "ligand's_intrinsic_charge_e": 0.31, "ligand's_Bader_charge_e": 0.18, "electronic_energy_to_part_the_unrelaxed_fragments_kJ_per_mol": 79, "their_relaxation_afterwards_kJ_per_mol": {"the rest": -11, "the ligand": -8}}, "ceilings_on_the_rate": {"method": "A rough ceiling, as no path was searched: the equilibrium constant, times the rate at which the two products would rejoin if every collision of hard spheres 5 Å across did so, and at most kT/h. A barrier to rejoining, a change of spin or the need to line up makes the real rate lower, perhaps by powers of ten. It's the forward rate alone, in the high-pressure limit, so a small molecule at a reactor's pressure can be far slower, and a surface far faster. The rates aren't checked against measurements, and an error of 10 kJ/mol changes one 8-fold at 300 °C. The methods share their entropies, whose error can be tenfold too, and isn't in the spread.", "200 °C": {"log10_of_the_rate_per_s": {"ωB97M-V": 11.6, "PBE0-D3(BJ)": 11.0, "r²SCAN-D4": 11.5, "ωB97M(2)": 11.1, "CCSD(T)": 11.5}, "spread_across_methods_in_powers_of_ten": 0.5, "in_ωB97M-V": {"set_by": "the products' parting", "ΔH_kJ_per_mol": 46, "log10_of_the_prefactor_of_exp(−ΔH/RT)_per_s": 16.6}}, "300 °C": {"log10_of_the_rate_per_s": {"ωB97M-V": 12.5, "PBE0-D3(BJ)": 12.1, "r²SCAN-D4": 12.5, "ωB97M(2)": 12.1, "CCSD(T)": 12.4}, "spread_across_methods_in_powers_of_ten": 0.4, "in_ωB97M-V": {"set_by": "the products' parting", "ΔH_kJ_per_mol": 44, "log10_of_the_prefactor_of_exp(−ΔH/RT)_per_s": 16.6}}, "400 °C": {"log10_of_the_rate_per_s": {"ωB97M-V": 13.1, "PBE0-D3(BJ)": 12.8, "r²SCAN-D4": 13.1, "ωB97M(2)": 12.9, "CCSD(T)": 13.1}, "spread_across_methods_in_powers_of_ten": 0.3, "at the cap that kT/h sets": ["ωB97M-V"]}}, "species": [{"species": "InBr3(AsH3)", "name": "(arsine)tribromoindium", "formula": "H3AsBr3In", "spin": "singlet", "starts_relaxed": {"by the learned potential": 32, "by DFT, until clearly higher": 5}, "in_PBE0-D3(BJ)": {"bonds_to_the_centre": [{"ligand": "Br", "count": 3, "distances_Å": {"In–Br": 2.467}, "bond_order": 0.89, "relaxed_force_constant_N_per_m": 168, "ligand's_intrinsic_charge_e": -0.33}, {"ligand": "AsH3", "count": 1, "distances_Å": {"In–As": 2.81}, "bond_order": 0.47, "relaxed_force_constant_N_per_m": 45, "ligand's_intrinsic_charge_e": 0.31}], "angles_degrees": {"As–In–Br": [97, 98], "Br–In–Br": [118]}, "centre's_charge_e": {"intrinsic": 0.68, "Bader": 1.4}, "dipole_moment_D": 5.06, "highest_filled_level_eV": -8.18, "orbital_gap_eV": 5.89, "zero_point_energy_kJ_per_mol": 69.0, "entropy_at_298_K_J_per_mol_K": 453, "strongest_harmonic_infrared_bands_[cm⁻¹,km/mol]": [[266, 68], [293, 18], [881, 117], [2271, 58], [2299, 41]], "atoms_Å": "In 0.000 0.000 0.000; Br 1.730 -1.165 -1.318; Br -1.763 1.228 -1.214; Br -0.515 -0.848 2.259; As 1.525 2.228 0.778; H 2.093 3.128 -0.281; H 2.772 2.017 1.587; H 0.876 3.275 1.636"}}, {"species": "InBr3", "name": "indium tribromide", "formula": "Br3In", "spin": "singlet", "starts_relaxed": {"by the learned potential": 16, "by DFT, until clearly higher": 3}, "in_PBE0-D3(BJ)": {"bonds_to_the_centre": [{"ligand": "Br", "count": 3, "distances_Å": {"In–Br": 2.436}, "bond_order": 0.98, "relaxed_force_constant_N_per_m": 194, "ligand's_intrinsic_charge_e": -0.27}], "angles_degrees": {"Br–In–Br": [120]}, "centre's_charge_e": {"intrinsic": 0.81, "Bader": 1.43}, "dipole_moment_D": 0.01, "highest_filled_level_eV": -8.71, "orbital_gap_eV": 5.73, "zero_point_energy_kJ_per_mol": 5.9, "entropy_at_298_K_J_per_mol_K": 365, "strongest_harmonic_infrared_bands_[cm⁻¹,km/mol]": [[285, 93]], "atoms_Å": "In 0.000 0.000 0.000; Br 0.646 -1.495 -1.812; Br -0.033 2.409 -0.359; Br -0.618 -0.919 2.170"}}, {"species": "AsH3", "name": "arsine", "formula": "H3As", "smiles": "[AsH3]", "spin": "singlet"}], "run_times": ["search over shapes, conformers and spins, with the learned potential OrbMol-v2, 3 runs (4 to 8 atoms): 16 to 36 s each on 4 vCPUs (AMD EPYC).", "PBE0-D3(BJ) relaxations and vibrations, in the DFT code (8 atoms): 1,076 s on 8 vCPUs (AMD EPYC).", "single points in four functionals, with PBE0's charges and bond orders, in the DFT code (8 atoms): 134 s on 8 vCPUs (AMD EPYC).", "PBE0-D3(BJ) relaxations and vibrations, in the DFT code, 2 runs (4 atoms): 25 to 284 s each on 4 vCPUs (AMD EPYC).", "single points in four functionals, with PBE0's charges and bond orders, in the DFT code, 2 runs (4 atoms): 11 to 57 s each on 4 vCPUs (AMD EPYC).", "PBE0 single points without and with spin–orbit coupling, in the DFT code, 3 runs (4 to 8 atoms): 3 to 26 s each on 4 vCPUs (AMD EPYC).", "CCSD(T) in a triple-zeta basis, and MP2 in a quadruple-zeta one, in the DFT code, 2 runs (4 to 8 atoms): 29 to 152 s each on 16 vCPUs (AMD EPYC).", "CCSD(T) in a triple-zeta basis, and MP2 in a quadruple-zeta one, in the DFT code (4 atoms): 5 s on 4 vCPUs (AMD EPYC).", "PBE0-D3(BJ) single points of the two unrelaxed fragments, in the DFT code (4 atoms): 16 s on 4 vCPUs (AMD EPYC)."]}